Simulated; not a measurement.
{"formula": "MnPd3", "space_group": "I4/mmm", "property": "surface energy and work function", "of": {"face": "(0 0 1)", "terminations": ["2 Pd, with MnPd at 1.95 Å beneath it as cut", "MnPd, with 2 Pd at 1.96 Å beneath it as cut"]}, "method": {"name": "r²SCAN on a slab", "program": "dft", "known_error": "In our r²SCAN tests on four faces of Fe and Ni, work functions were 0.25 to 1.0 eV too low, and Fe's mean surface energy matched measurement; other magnets' are untested."}, "notes": ["The slab was started in the crystal's magnetic order, and no other was tried at the face.", "The surface stress is rough: in our test on one face of a metal, it went from 0.8 to 1.9 N/m with the mesh and the thickness.", "The moments are sizes, for each element's outermost atoms, however deep those lie. Each is within a sphere whose radius is about 0.4 of its atom's shortest bond, so a change in that bond at the face changes the value by that alone.", "The cut breaks 26.3 Mn–Pd (2.75 Å) and 26.3 Pd–Pd (2.76 Å) bonds per nm², for the two new faces together.", "The slab's two sides differ, so its energy and stress are their means, and any pair of numbers is in the order of the terminations.", "The slab is bare and stoichiometric. A learned potential (PET-OMat) chose its cut and starting positions, from which r²SCAN relaxed it, with its middle held. A reconstruction may have been missed, and no other thickness was tried.", "The remaining notes are on the crystal's structure and ground state.", "r²SCAN can give a metal moments that are too large, or that the real one lacks, and can choose the wrong order."], "structure": {"cell": {"a": 3.897, "c": 15.656}, "sites": [["Mn", "4e", 0, 0, 0.1243], ["Pd", "4c", 0, 0.5, 0], ["Pd", "4d", 0, 0.5, 0.25], ["Pd", "4e", 0, 0, 0.3749]], "relaxed_in": "r²SCAN", "starting_structure": "a measured one from the Crystallography Open Database", "slab": {"atoms": 16, "thickness_A": 15.7, "surface_cell": {"a": 3.9, "b": 3.9, "gamma": 90.0}}}, "values": {"mean_surface_energy_J_per_m2": 1.74, "work_function_eV": [4.97, 4.47], "mean_tensile_surface_stress_averaged_over_directions_N_per_m": 1.8, "outer_atoms_move_out_from_slab_middle_A": [{"Pd": -0.05}, {"Pd": 0.01, "Mn": -0.09}], "moment_within_spheres_of_topmost_atoms_μB": [{"Mn": 4.17}, {"Mn": 4.33}], "their_moment_within_spheres_in_the_crystal_μB": [{"Mn": 4.2}, {"Mn": 4.2}]}, "ground_state": {"method": "r²SCAN", "program": "dft", "energy_above_hull_meV_per_atom": 0, "magnetic_order": "antiferromagnetic"}, "notes_on_the_results": {"notes": ["Another cut of this face gives 1.72 J/m², as the mean of its two sides."]}, "run_times": {"this_property": ["The learned potential PET-OMat, first guess at the structure, which DFT may not use (16 atoms): 12 s on 4 vCPUs (AMD EPYC).", "The learned potential PET-OMat, screening and relaxations of candidate slabs, 3 runs (at most 96 atoms): from 28 s (1 face) to 2.2 min (13 faces) on 16 vCPUs, summing to 3.7 min.", "r²SCAN relaxation in a fixed cell, 5 runs (spin-polarised, cell with vacuum): from 2.2 min (16 atoms, 100 k-points, 3 steps) to 90 min (80 atoms, 14 k-points, 3 steps) on 16 vCPUs, summing to 2.5 h.", "r²SCAN single point, 3 runs (spin-polarised, cell with vacuum): from 7.5 min (48 atoms, 56 k-points) to 15 min (80 atoms, 30 k-points) on 32 vCPUs (AMD EPYC), summing to 32 min.", "r²SCAN single point, 5 runs (16 atoms, spin-polarised): from 41 s (980 k-points) to 13 min (870 k-points) on 16 vCPUs (AMD EPYC), summing to 20 min.", "Together these used 63 vCPU-hours.", "These runs were for 5 cuts of its faces together."]}}